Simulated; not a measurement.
{"formula": "Rb2Sn2SbAs", "space_group": "P3m1", "property": "Mössbauer parameters", "of": {"nucleus": "119Sn"}, "method": {"name": "r²SCAN+rVV10", "program": "dft", "known_error": "In our tests its isomer shifts missed 27 measured ones by 0.12 mm/s on average, and its splittings were typically a quarter off, and too large for tin(II)."}, "notes": ["The parameters are for atoms at rest. Velocities are for the γ ray of 23.87 keV. The splitting has the sign of eQVzz, for the excited level's tabulated quadrupole moment Q of −132 mb (Stone, IAEA, INDC(NDS)-0833, 2021). A site's number counts its element's sites in the structure's order.", "The isomer shift is against CaSnO₃ or SnO₂, from the density at the nucleus by a straight line that is fitted to the measured shifts of 27 sites. How well it ranks similar crystals hasn't been tested.", "Spin–orbit coupling is left out, which can move the gradients at and beside Sn and Sb. In our tests it moved some heavy elements' by next to nothing, and Bi's in Bi₂Se₃ by over half."], "caution": "The crystal's structure or ground state is in some doubt; see the notes after the results.", "structure": {"cell": {"a": 4.293, "c": 13.374}, "sites": [["Rb", "1a", 0, 0, 0], ["Rb", "1b", "1/3", "2/3", 0.4823], ["Sn", "1c", "2/3", "1/3", 0.2713], ["Sn", "1c", "2/3", "1/3", 0.7877], ["Sb", "1a", 0, 0, 0.6795], ["As", "1b", "1/3", "2/3", 0.1773]], "relaxed_in": "r²SCAN+rVV10", "starting_structure": "a calculated one from the Open Quantum Materials Database"}, "values": {"sites": {"Sn1": {"isomer_shift_mm_per_s": 2.45, "quadrupole_splitting_mm_per_s": 1.34, "Vzz_1e21_V_per_m2": -16.2, "asymmetry": 0, "Vzz_axis": "along c"}, "Sn2": {"isomer_shift_mm_per_s": 2.39, "quadrupole_splitting_mm_per_s": 1.09, "Vzz_1e21_V_per_m2": -13.2, "asymmetry": 0, "Vzz_axis": "along c"}}, "mean_isomer_shift_mm_per_s": 2.42}, "ground_state": {"method": "r²SCAN+rVV10", "program": "dft", "energy_above_hull_meV_per_atom": 13, "magnetic_order": "none"}, "notes_on_the_results": {"notes": ["By Löwdin's projections, Sn1's valence shell holds 1.63 s and 2.45 p electrons, of which the p orbital along the axis of Vzz holds 1.05 electrons, and the two across it 0.70 each on average; Sn2's valence shell holds 1.62 s and 2.63 p electrons, of which the p orbital along the axis of Vzz holds 1.09 electrons, and the two across it 0.77 each on average. These counts move charge from anions to cations, so they compare only between sites with like neighbours, and to about 0.03 electron. In our tests such counts followed large changes of a gradient, but not always those of about 10%. In a few test crystals an s electron was worth about +3.6 mm/s of shift, and a p electron −0.4.", "The remaining notes are on the crystal's structure and ground state.", "In r²SCAN+rVV10, a gap as narrow as this crystal's is often half the real one, or less."]}, "run_times": {"this_property": ["r²SCAN+rVV10 single point with electric field gradients (6 atoms, 225 k-points): 27 s on 4 vCPUs (Intel Xeon).", "r²SCAN+rVV10 single point (6 atoms, 225 k-points): 18 s on 4 vCPUs (AMD EPYC).", "Together these used 3.0 vCPU-minutes."]}}